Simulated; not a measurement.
{"formula": "Pd5Bi3", "space_group": "Cmcm", "property": "Bader charges", "method": {"name": "r²SCAN, with Bader's analysis of the density", "program": "our DFT code", "known_error": "In our tests on over 100 crystals, our DFT code's and VASP's mean charges of an element differed by 0.01 e in the median, and by about 0.3 e at most, in perchlorates, where our DFT code's match a calculation with all the electrons."}, "notes": ["Sites are numbered by element in the order of the structure's list, and are given only where an element's atoms differ by 0.05 e or more.", "A Bader charge is not an oxidation state: in a salt it's usually smaller, and in an alloy it also counts how the atoms share the space.", "Our own script averages the atoms' charges, and gives any maximum of the density on a bond between two like atoms of a non-metal or metalloid to those atoms.", "Electrons between the atoms, as in an electride, count as an atom's unless the density has a maximum there.", "The values leave out spin–orbit coupling."], "caution": "The crystal's structure or ground state is in some doubt; see the notes after the results.", "values": {"mean_charges_e": {"Pd": -0.3, "Bi": 0.51}, "charges_of_unlike_sites_e": {"Pd1": -0.26, "Pd2": -0.33, "Pd3": -0.3}, "mean_basin_volumes_Å3": {"Pd": 18.0, "Bi": 21.5}}, "structure": {"cell": {"a": 9.444, "b": 7.028, "c": 9.317}, "sites": [["Pd", "4c", 0, 0.0158, 0.25], ["Pd", "8f", 0, 0.2977, 0.5384], ["Pd", "8g", 0.2223, 0.7293, 0.25], ["Bi", "4c", 0, 0.4144, 0.25], ["Bi", "8e", 0.199, 0, 0]], "relaxed_in": "r²SCAN", "starting_structure": "a calculated one from the Alexandria database"}, "ground_state": {"method": "r²SCAN", "program": "our DFT code", "energy_above_hull_meV_per_atom": 57, "magnetic_order": "none"}, "notes_on_the_results": {"notes": ["The remaining notes are on the crystal's structure and ground state.", "Learned potentials relaxed some other structures of this formula and put them higher, and DFT didn't calculate them, so one may still be lower."]}, "run_times": {"this_property": ["Our DFT code, r²SCAN single point with Bader charges (16 atoms, 294 k-points): 17 s on 16 vCPUs (AMD EPYC)."]}}